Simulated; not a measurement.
{"formula": "InTiIrO6", "space_group": "P4_2nm", "property": "band gap", "method": {"name": "HSE06, without phonons or spin–orbit coupling", "program": "The DFT code (and the DFT code for the ground state's spin–orbit coupling)", "known_error": "In our one test on a magnet of a 4d or 5d metal HSE06's gap was about 2 eV wider than the measured one, and in 44 magnetic insulators of 3d metals it missed by 0.7 eV on average."}, "notes": ["Whether the gap is direct is judged in the zone of the magnetic cell, which is twice as large as the crystal's primitive cell and folds its bands.", "HSE06 with spin–orbit coupling isn't set up here for magnets.", "Spin–orbit coupling, which is left out, may change this gap.", "An atomic sphere holds only a third to three quarters of a 4d or 5d ion's spin.", "The remaining notes are on the crystal's structure and ground state.", "The magnetic orders were compared without spin–orbit coupling, which is strong on Ir, and can change which is lowest.", "r²SCAN can choose the wrong magnetic order, or give one to a crystal that really has none."], "caution": "Some of these results are doubtful; see the notes after them.", "structure": {"cell": {"a": 4.655, "c": 9.427}, "sites": [["In", "2a", 0, 0, 0], ["Ti", "2a", 0, 0, 0.3341], ["Ir", "2a", 0, 0, 0.6665], ["O", "4c", 0.1803, 0.1803, 0.4983], ["O", "4c", 0.2032, 0.2032, 0.8211], ["O", "4c", 0.2091, 0.2091, 0.1783]], "relaxed_in": "r²SCAN", "starting_structure": "a calculated one from the Alexandria database"}, "values": {"band_gap_eV": 1.53, "gap_type": "indirect", "least_direct_gap_eV": 1.64, "band_gap_with_spin_orbit_eV": null, "sizes_of_the_largest_moments_within_atomic_spheres_μB": {"Ir": 0.86, "O": 0.16}}, "ground_state": {"method": "r²SCAN", "program": "The DFT code, and the DFT code for spin–orbit coupling, in r²SCAN's locally collinear form", "energy_above_hull_meV_per_atom": 58, "band_gap_eV": 0.36, "band_gap_with_spin_orbit_eV": 0.4, "magnetic_order": "antiferromagnetic"}, "notes_on_the_results": {"notes": ["HSE06 can hold up moments and open a false gap in a compound of a 4d or 5d metal that is really a metal, as many ruthenates and molybdates are.", "The remaining notes are on the crystal's structure and ground state.", "By the formula's charges, its Ir has four 5d electrons, and in an octahedron spin–orbit coupling usually leaves such an ion with no moment (J = 0). So the real crystal may well have no moments on Ir, and no order of them. In our tests K₂OsBr₆ and Ba₂YIrO₆ kept their moments even with the coupling, though both are really non-magnetic (Warzanowski et al., doi:10.1103/PhysRevB.108.125120, 2023; and Hammerath et al., arXiv:1707.06027, 2017).", "The two runs' gaps are 0.42 eV with the coupling and 0.38 eV without it, and the gap that is given adds that change to the ground state's own.", "With spin–orbit coupling, Ir's spin density can point many ways within each atom, and r²SCAN has no unique form for that. The run with it takes the locally collinear form, which follows the spin's direction at each point. The gap and Ir's spin can depend strongly on that choice, and on the code. The projected form, which is the DFT code's default and takes only the spin along one axis, tends to give narrower gaps, and the multicollinear form wider ones. None is known to be the most accurate."]}, "run_times": {"this_property": ["HSE06 single point with band energies (36 atoms, 24 k-points, bands at 5 k-points, spin-polarised): 3.9 min on 16 vCPUs (Intel Xeon)."]}}